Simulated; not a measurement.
{"formula": "TiCo5", "space_group": "Cmmm", "property": "magnetocrystalline anisotropy and orbital moments", "method": {"name": "r²SCAN with spin–orbit coupling, in the projected form, by second variation, summed by tetrahedra", "program": "dft", "known_error": "On 20 ferromagnetic metals in our tests, given their measured structures and orders, it had the measured easy direction for 16 and the anisotropy constant within a factor of two for 10, but another order can reverse its sign. r²SCAN has no unique form for spins that can tilt. On 60 random magnets with small cells, in the DFT code but with smearing, older PAW data and coarser k-meshes, the spin–orbit part in its multicollinear form, which we trust less, differed from the projected form's by a median of 21%, and had the other sign for 6. In the projected form, second variation came within 10% of self-consistent runs for 56 of the 58 of those that had both."}, "notes": ["The anisotropy field is 2K/M, the magnetic hardness is √(K/μ₀M²), and the bound on the energy product is for a coercivity as large as that field.", "The anisotropy is for 0 K, and includes the dipolar energy. We haven't tested the orbital moments against measurements.", "An element's sites are numbered as they come in the structure.", "The remaining notes are on the crystal's structure and ground state.", "r²SCAN puts the magnetic metals Cr, Fe and Co too low in energy beside many of their compounds, so one that has been made can seem unstable, most of all where that element is among its competing phases.", "r²SCAN can give a metal moments that are too large, or that the real one lacks, and can choose the wrong order."], "structure": {"cell": {"a": 3.483, "b": 10.996, "c": 3.575}, "sites": [["Ti", "2a", 0, 0, 0], ["Co", "2c", 0.5, 0, 0.5], ["Co", "4i", 0, 0.3259, 0], ["Co", "4j", 0, 0.1739, 0.5]], "relaxed_in": "r²SCAN", "starting_structure": "a calculated one from the Alexandria database"}, "values": {"anisotropy_constant_MJ_per_m3": 0.17, "anisotropy_energy_meV_per_magnetic_atom": 0.014, "easy_axis": "b", "hard_axis": "c", "direction_is_clear_of_the_k_point_error": true, "anisotropy_field_T": 0.36, "magnetic_hardness_parameter": 0.39, "bound_on_the_energy_product_kJ_per_m3": 233, "spin_magnetisation_T": 1.18, "orbital_moments_μB": {"spins along b": {"Ti": -0.016, "Co1": 0.058, "Co2": 0.073, "Co3": 0.074}, "spins along a": {"Ti": -0.018, "Co1": 0.056, "Co2": 0.072, "Co3": 0.066}}}, "ground_state": {"method": "r²SCAN", "program": "dft", "energy_above_hull_meV_per_atom": 39, "magnetic_order": "ferrimagnetic"}, "notes_on_the_results": {"notes": ["Spin–orbit coupling is added to the collinear state by second variation. In r²SCAN the spin moments within atomic spheres are Ti −0.62, Co1 1.37, Co2 1.80, Co3 1.69 μB. The magnetic atoms are taken to be those of Co1, Co2 and Co3.", "The easiest direction is b. Spins along a cost 0.0143 meV per magnetic atom more, and along c, the hardest, 0.0387. The barrier between the first two is K = 0.167 MJ/m³, to within about 0.015 from the k-points and how they are summed.", "In meV per magnetic atom, the energy along a less that along b is made of +0.0282 from spin–orbit coupling in second variation with smearing, −0.0026 from removing the smearing and −0.0113 from the dipolar fields between the atoms (without a sample's shape). Half the change in each element's spin–orbit energy is Ti +0.0000, Co +0.0279. That splits what two elements cause together equally between them, and would add up to the first part if second order were exact.", "Orbital moments are means over a site's atoms, projected on orthogonalised (Löwdin) atomic orbitals, in second variation, and positive where parallel to the atom's spin.", "The dipolar part is summed over the spin density of the run without spin–orbit coupling. It leaves out each atom's field on itself, taking an atom to be all the points that lie nearest to it. With touching spheres as the atoms, it would be −0.0116 meV per magnetic atom, in place of −0.0113.", "In its projected form, r²SCAN sees the spin density only along the direction that is being tested, so a tilt of the spins away from that direction has no exchange field.", "The finest k-mesh has 4,608 points. The directions' energies are summed on it by tetrahedra, which have no smearing but converge more slowly with the k-mesh. The density, the spin and orbital moments and the elements' shares have a Gaussian smearing of 0.1 eV. The PAW data and the cutoff, of 561 eV, are the defaults of the DFT code."]}, "run_times": {"this_property": ["r²SCAN single point (6 atoms, 576 k-points, spin-polarised): 17 s on 4 vCPUs (Intel Xeon).", "NumPy and SciPy, dipolar sum over the spin density: 2 s on 4 vCPUs (Intel Xeon).", "r²SCAN single point with force-theorem magnetic anisotropy, continued from the converged state (6 atoms, 576 k-points, 4,608-point k-mesh for the non-self-consistent bands, spin-polarised): 2.6 min on 4 vCPUs (Intel Xeon).", "Together these used 12 vCPU-minutes."]}}